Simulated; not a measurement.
{"formula": "La3AlN", "space_group": "Pm-3m", "property": "vacancy", "of": {"defect": "La vacancy", "charge": 0}, "method": {"name": "r²SCAN+rVV10 supercell, relaxed in a fixed cell", "program": "dft", "known_error": "In 25 pure metals the vacancy's energy was 0.3 eV from the measured one on average and up to 1.1 eV off; no alloy or metallic compound was checked, and of magnetic compounds only two oxides, whose O vacancies were 0.3 and 0.9 eV too high."}, "notes": ["It is in a supercell of 50 atoms that repeats every 11.4 Å.", "Its cell was run without spin, so no moment was looked for.", "In the compound the chemical potential of La is at most its element's, and wherever it is lower, the vacancy costs less by as much."], "values": {"formation_energy_with_its_atom_put_in_its_element_eV": 2.09, "the_same_with_no_atom_moved_eV": 3.4, "element_as": "double hcp La (space group P6_3/mmc)", "change_of_net_moment_muB": null}, "structure": {"cell": {"a": 5.082}, "sites": [["La", "3c", 0, 0.5, 0.5], ["Al", "1a", 0, 0, 0], ["N", "1b", 0.5, 0.5, 0.5]], "relaxed_in": "r²SCAN+rVV10", "starting_structure": "a calculated one from the Materials Project"}, "ground_state": {"method": "r²SCAN+rVV10", "program": "dft", "energy_above_hull_meV_per_atom": 0, "magnetic_order": "none"}, "notes_on_the_results": {"notes": ["Relaxing moves the nearest atoms: 2 N by 0.16 Å outwards.", "A learned potential (PET-OMat) gave DFT its first guess, and found no other low minimum by pushing the atoms around this vacancy. From the undistorted crystal, DFT reached the same energy."]}, "run_times": {"this_property": ["The learned potential PET-OMat, relaxations of a supercell with a vacancy (49 atoms, 1 defect position): 24 s on 16 vCPUs (Intel Xeon).", "r²SCAN+rVV10 relaxation in a fixed cell, 3 runs (18 k-points): from 67 s (49 atoms, 4 steps) to 79 s (50 atoms, 5 steps) on 16 vCPUs (Intel Xeon), summing to 3.6 min.", "r²SCAN+rVV10 single point, 3 runs: from 20 s (49 atoms, 18 k-points) to 3.4 min (49 atoms, 120 k-points) on 16 vCPUs, summing to 4.3 min.", "r²SCAN+rVV10 single point (5 atoms, 180 k-points): 7 s on 4 vCPUs (AMD EPYC).", "Together these used 2.2 vCPU-hours.", "Its runs, timed or not, include those on the perfect crystal, but not any shared ones behind its element's energy."]}}